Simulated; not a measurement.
{"formula": "Nb12In3Sb", "space_group": "Pmmm", "property": "orbital make-up of the electronic states", "method": {"name": "r²SCAN, with Löwdin's projections of the states", "program": "our DFT code", "known_error": "In our tests on 61 crystals, our DFT code and VASP agreed within 0.05 eV on a centre and 1 point on a share nine times in ten, but another choice of orbitals often changes a share by 10 to 60% of itself, and typically moves a centre by 0.1 eV, or by 0.3 for an early metal's d and 0.7 for a metal's p."}, "notes": ["Our DFT code projects the states on free atoms' orbitals, made orthogonal by Löwdin's method, and our own script averages over energy, so counts and shares are approximate.", "A shell's centre is the mean energy of the middle 80% of its filled states, over all its element's atoms, and its marks are the means around their 10% and 90% points. Its count includes its share of the bonds, so a formally empty shell has one too.", "Energies are from the Fermi level, and states are counted down to −17 eV. A shell may have gaps between its marks, so its centre is a mean and needn't be a level. Weight in a distant band can pull a mark far out, and the centre too.", "Densities of states are of both spins, and are converged to about 5%, except beside narrow peaks and in dips. Those at the Fermi level are averaged over about 0.1 eV, so beside a steep edge they take in its tail.", "The rest of the states lies in shells that aren't named, such as most elements' outer s, or in no orbital, as between the atoms. Most metals' empty p shells aren't projected on, so their neighbours' counts and shares take in part of that weight.", "These states are calculated without spin–orbit coupling, which would split In 5p and Sb 5p."], "caution": "The crystal's structure or ground state is in some doubt; see the notes after the results.", "values": {"filled_shells": {"Nb 4d": {"electrons_per_atom": 4.3, "centre_eV": -1.74, "lower_mark_eV": -4.1, "upper_mark_eV": -0.3}, "In 5s": {"electrons_per_atom": 1.0, "centre_eV": -6.48, "lower_mark_eV": -7.3, "upper_mark_eV": -3.6}, "In 5p": {"electrons_per_atom": 2.3, "centre_eV": -2.52, "lower_mark_eV": -4.3, "upper_mark_eV": -0.7}, "Sb 5s": {"electrons_per_atom": 1.3, "centre_eV": -10.64, "lower_mark_eV": -10.9, "upper_mark_eV": -7.8}, "Sb 5p": {"electrons_per_atom": 3.3, "centre_eV": -4.2, "lower_mark_eV": -5.1, "upper_mark_eV": -1.6}}, "states_at_the_fermi_level_per_eV_per_atom": 1.45, "mean_states_per_eV_per_atom_in_ranges_from_the_fermi_level": {"−1.5 to 0 eV": 1.02, "−0.3 to 0 eV": 1.35, "0 to 0.3 eV": 1.12, "0 to 1.5 eV": 0.57}, "shares_at_the_fermi_level_percent": {"Nb 4d": 84, "In 5p": 7, "Sb 5p": 1, "the rest": 8}, "states_at_the_fermi_level_per_eV_per_atom_of_its_element": {"Nb 4d": 1.62, "In 5s": 0.037, "In 5p": 0.51, "Sb 5s": 0.037, "Sb 5p": 0.24}}, "structure": {"cell": {"a": 5.296, "b": 5.304, "c": 10.618}, "sites": [["Nb", "2m", 0, 0.2509, 0], ["Nb", "2n", 0, 0.2524, 0.5], ["Nb", "2s", 0.5, 0, 0.1223], ["Nb", "2s", 0.5, 0, 0.3757], ["Nb", "4x", 0.252, 0.5, 0.2515], ["In", "1f", 0.5, 0.5, 0], ["In", "2q", 0, 0, 0.2505], ["Sb", "1h", 0.5, 0.5, 0.5]], "relaxed_in": "r²SCAN", "starting_structure": "a calculated one from the Alexandria database"}, "ground_state": {"method": "r²SCAN", "program": "our DFT code", "energy_above_hull_meV_per_atom": 31, "magnetic_order": "ferromagnetic", "kind_of_order_is_decided_in_this_method": false}, "notes_on_the_results": {"notes": ["Within 1.5 eV of the Fermi level the density of states, per eV and atom and averaged over about 0.1 eV, is highest (1.46) at −0.05 eV. It stays above half of that from −0.72 to +0.28 eV. Within 1.5 eV of the Fermi level it is lowest (0.31) at +0.55 eV.", "The remaining notes are on the crystal's structure and ground state.", "The magnetic order is undecided, since the lowest states are too close to rank with confidence. DFT often gives a metal weak moments that the real one lacks, so this one's may not be real."]}, "run_times": {"this_property": ["Our DFT code, r²SCAN single point with density of states, 2 runs (16 atoms, 1,183-point k-mesh for the density of states, spin-polarised): 95 s (196 k-points) and 5.0 min (500 k-points) on 16 vCPUs."]}}